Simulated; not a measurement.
{"formula": "LaRuZn2", "space_group": "P2_1/m", "property": "electric field gradients and quadrupole couplings", "method": {"name": "r²SCAN", "program": "dft", "known_error": "In our tests on 74 crystals, 83 quadrupole couplings of various elements lay typically 10% from the measured ones, and within 25% four times in five, though small ones can be far off."}, "notes": ["The gradients are for atoms at rest. Vzz is the tensor's principal value of largest size. A coupling is the size of eQVzz/h, for the isotope's tabulated quadrupole moment Q (Stone, IAEA, INDC(NDS)-0833, 2021)."], "caution": "Some of these results are doubtful; see the notes after them.", "values": {"sites": {"La": {"Vzz_1e21_V_per_m2": 12.5, "asymmetry": 0.34, "Vzz_axis": "along c", "isotope": "139La", "quadrupole_coupling_size_MHz": 62.3, "highest_NQR_line_MHz": 13.2}, "Ru": {"Vzz_1e21_V_per_m2": 13.9, "asymmetry": 0.2, "isotope": "101Ru", "quadrupole_coupling_size_MHz": 154, "highest_NQR_line_MHz": 46.0}, "Zn": {"Vzz_1e21_V_per_m2": 4.25, "asymmetry": 0.6, "isotope": "67Zn", "quadrupole_coupling_size_MHz": 12.5, "highest_NQR_line_MHz": 3.54}}}, "structure": {"cell": {"a": 4.524, "b": 6.855, "c": 5.222, "beta": 108.56}, "sites": [["La", "2e", 0.0342, 0.25, 0.1312], ["Ru", "2e", 0.8674, 0.25, 0.6012], ["Zn", "4f", 0.3985, 0.0583, 0.6976]], "relaxed_in": "r²SCAN", "starting_structure": "a calculated one from the Open Quantum Materials Database"}, "ground_state": {"method": "r²SCAN", "program": "dft", "energy_above_hull_meV_per_atom": 46, "magnetic_order": "none"}, "notes_on_the_results": {"notes": ["At Ru and Zn, a coarser mesh of k-points may change the gradient by up to a quarter, or by 0.04 × 10²¹ V/m² where it is small.", "The remaining notes are on the crystal's structure and ground state.", "The crystal lies 46 meV per atom above another structure of this formula, one built by analogy with a form of Ca₂LaRu, in space group Pnma."]}, "run_times": {"this_property": ["r²SCAN single point with electric field gradients, 2 runs (8 atoms): 33 s (1,188 k-points) and 56 s (2,700 k-points) on 16 vCPUs (Intel Xeon)."]}}